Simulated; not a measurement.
{"step": "CH3CH2CH2* → CH3CHCH2* + H*", "face": "ε-TaN(10-11)", "about": "Part of a network of reactions for the thermal atomic layer deposition of TaN on itself. The slab was cut from the crystal at rev-vdW-DF2's lattice (a = 5.210, c = 2.913 Å), and is 9.2 Å thick, with its lowest 58% of atoms held and N outermost. In rev-vdW-DF2 it had the lowest surface energy of 12 endings with the film's own formula, of 4 low-index faces that aren't polar, each in its smallest cell. In rev-vdW-DF2's tests of this slab with Cl, CO and an adatom, a finer k-mesh than the energies' moved an energy of adsorption by up to 0.02 eV (0.7%), a wider cell (where the site was the same) by 0.006 eV (0.3%), and more held layers by 0.03 eV (1.1%), where the percentages are of those energies' mean size. Vibrations are taken on a rigid slab, so by the reduced mass the stretch of a bond to one of its N, other than H's, can be a quarter or more too low. The film is taken to be this form of the crystal, though it may grow in another, or be amorphous.", "method": "Plane-wave PAW DFT in our DFT code. rev-vdW-DF2 made the structures and vibrations, from starts that learned potentials proposed, and r²SCAN+rVV10, optB88-vdW and RPBE are single points on those structures. optB88-vdW is close kin to rev-vdW-DF2, so their agreement shows little, and RPBE has no dispersion, so it binds large fragments too weakly. A star marks what is adsorbed. Each fragment is alone in its cell on a clean face, where a film that grows is crowded and rough. Energies are electronic, with no zero-point energy unless they say so. The slab is Ta48N48, with its lowest 56 atoms held, in a cell of 1.12 nm² by 27.5 Å, with a dipole correction. Its k-mesh is 2×2 shifted for structures and 3×3 shifted for energies, which are extrapolated from a Gaussian smearing of 0.2 eV. Each energy had a search for lower electronic states. rev-vdW-DF2's also tested for a magnet, and the other methods have spin only where it found one. Wavenumbers are with the slab held still, so by the reduced mass the stretch of a bond to one of its atoms is too low, by up to about half where that atom is much the lighter. Reactants and products are each at their lowest found, and apart, from runs that aren't among those timed here. Atoms count as bonded within 1.22 times the sum of their covalent radii plus 0.1 Å, and hollows of different stacking aren't told apart.", "search": "The learned potential PET-MAD began 18 scans and 40 guesses with the bonds half made, and refined the lowest, which it also tried at 24 other places. Another learned potential climbed from 32 copies of the lowest tops. DFT tried 2 of the lowest paths, and a lower one may exist. Moves between sites and conformers are taken to be faster than the step. One calculator jumped between all these structures, which is the likely cause of any warning on its trajectory's energy.", "known_errors": ["Against 15 barriers of small molecules on Ru, Rh, Ir and NiAl, derived from measurements (three are those of functionals that match molecular beams, one of them RPBE), the mean absolute error was 0.41 eV (46% of the mean size) in rev-vdW-DF2, 0.50 (55%) in r²SCAN+rVV10, 0.35 (39%) in optB88-vdW and 0.16 (18%) in RPBE. On average rev-vdW-DF2 put the 7 from the gas 0.56 eV (77%) too low, the 5 splittings on the surface 0.29 eV (31%) too low and the 3 recombinations 0.28 eV (22%) too high. In rev-vdW-DF2, 29 differences between them of over 0.2 eV (0.87 on average) were 58% off, and 86% had the right sign. So rev-vdW-DF2 missed our pass mark (0.2 eV and 25%, with differences under 50% off and 85% right in sign). RPBE met it. Trends between faces are barely tested. No measured case had a halogen, a precursor or a large ligand, or was on Mo or a silicide.", "A random 162 steps were searched again on PET-MAD alone, about three times as hard and from another seed. In rev-vdW-DF2 its top was over 0.1 eV lower (about 14% of a typical barrier) in 24, and that much higher in 11. Only 10 of the lower ones were converged saddles that lead to the products, and those were at most 0.5 eV lower.", "As a test of the program alone, VASP made r²SCAN+rVV10 single points on the same structures for 1099 steps of smaller fragments without spin. Its barriers differed from our DFT code's by a mean 0.004 eV (0.6% of their mean size), and by at most 0.03."], "outcome": "The top is a saddle that was converged on DFT's forces, with a negative curvature along its mode. DFT relaxations from its two sides gave the structures before and after it. Those could stop at 0.05 eV/Å, so either may be a shelf and no true minimum.", "top_above_the_reactants_eV": {"rev-vdW-DF2": 0.29, "r²SCAN+rVV10": 0.33, "optB88-vdW": 0.27, "RPBE": 0.28, "range": "0.06 eV, 21% of their mean size (0.06 eV without RPBE)"}, "reaction_energy_eV": {"rev-vdW-DF2": -0.85, "r²SCAN+rVV10": -0.94, "optB88-vdW": -0.82, "RPBE": -0.52, "range": "0.42 eV, 54% of their mean size (0.12 eV without RPBE)", "signs": "agree"}, "rates": {"about": "By transition-state theory, at kT/h over the highest in free energy of the top and the two sides, with no tunnelling, diffusion or count of equivalent paths. Where two fragments meet, a constant is per site, and is to be multiplied by both coverages. The adsorbate's atoms vibrate harmonically on a rigid slab, with imaginary modes and those under 50 cm⁻¹ raised to that, which understates the entropy of what is loosely bound.", "°C": [200, 300, 400], "forward": {"rev-vdW-DF2_zero_point_change_to_the_top_eV": -0.13, "rev-vdW-DF2_prefactor_over_the_top_at_300_°C_per_s": "7.8e+12", "log10_rate_constant_per_s": {"rev-vdW-DF2": [11.0, 11.4, 11.7], "r²SCAN+rVV10": [10.7, 11.1, 11.4], "optB88-vdW": [11.3, 11.7, 11.9], "RPBE": [11.2, 11.5, 11.8], "range": [0.6, 0.6, 0.5], "range_without_RPBE": [0.6, 0.6, 0.5]}}, "backward": {"rev-vdW-DF2_zero_point_change_to_the_top_eV": 0.01, "rev-vdW-DF2_prefactor_over_the_top_at_300_°C_per_s": "4.7e+13", "log10_rate_constant_per_s": {"rev-vdW-DF2": [1.3, 3.5, 5.1], "r²SCAN+rVV10": [0.0, 2.4, 4.2], "optB88-vdW": [2.0, 4.1, 5.5], "RPBE": [5.0, 6.6, 7.7], "range": [5.0, 4.2, 3.5], "range_without_RPBE": [2.0, 1.7, 1.3]}}}, "in_rev-vdW-DF2": {"apart": {"CH3CH2CH2*": "C to 2 Ta; C to 1 Ta; H to 1 Ta", "CH3CHCH2*": "C to 2 Ta (×2); C to 1 Ta; H to 1 Ta", "H*": "H to 2 Ta"}, "along_the_path": {"before": {"eV_against_the_top_on_the_structures_mesh": -0.03, "parting_C4–H6_Å": 1.25, "bonded": "C to 1 Ta (×2); H to 1 Ta"}, "top": {"eV_against_the_top_on_the_structures_mesh": 0.0, "parting_C4–H6_Å": 1.47, "bonded": "C to 1 Ta (×2); H to 2 Ta"}, "after": {"eV_against_the_top_on_the_structures_mesh": -0.19, "parting_C4–H6_Å": 2.25, "bonded": "C to 1 Ta (×2); H to 2 Ta"}}, "at_the_top": {"bonds_to_the_slab_Å": {"C1–Ta(s)": [2.29], "C4–Ta(s)": [2.58], "H6–Ta(s)": [1.92, 2.19]}, "own_bonds_Å": {"C1–C4": 1.43, "C4–C7": 1.51}, "bader_charge_e": -0.46, "bader_charges_e": {"C1": -0.3, "C4": -0.07, "C7": 0.03}, "work_function_eV": {"clean": 4.28, "with_it": 3.87}, "d_band_centre_of_the_bonded_atoms_when_clean_eV": 0.93, "largest_move_of_a_slab_atom_Å": 0.12, "wavenumbers_cm-1": "532i 79 93 113 211 231 367 408 471 664 810 858 919 944 1049 1130 1176 1206 1339 1356 1415 1437 1444 1554 2936 2980 3000 3012 3026 3099", "structure_Å": "C1 0.00 0.00 1.74; H2 -1.08 -0.16 1.76; H3 0.35 0.93 2.19; C4 0.86 -1.14 1.83; H5 0.36 -2.12 1.84; H6 1.46 -1.42 0.51; C7 2.16 -1.08 2.61; H8 2.84 -1.90 2.33; H9 2.66 -0.12 2.46; H10 1.92 -1.18 3.68; Ta(s) 0.69 0.06 -0.45; Ta(s) 1.98 -2.60 -1.25"}}, "run_times": ["a search for a fragment's poses with the learned potential PET-MAD (106 atoms): 480 s on 16 vCPUs (Intel Xeon).", "a search for a step's saddles with the learned potential PET-MAD (106 atoms): 1,337 s on 16 vCPUs (AMD EPYC).", "rev-vdW-DF2 search for a saddle and its ends in our DFT code, with the learned potential PET-MAD choosing the steps (106 atoms): 1,000 s on 16 vCPUs (AMD EPYC).", "rev-vdW-DF2 relaxation of a slab in our DFT code (96 atoms): 72 s on 16 vCPUs (AMD EPYC).", "rev-vdW-DF2 single point on a slab in our DFT code, with a search for lower electronic states, 3 runs (96 to 106 atoms): 88 to 757 s each on 16 vCPUs (AMD EPYC, Intel Xeon).", "r²SCAN+rVV10 single point on a slab in our DFT code, with a search for lower electronic states, 2 runs (96 to 106 atoms): 280 to 328 s each on 16 vCPUs (AMD EPYC).", "optB88-vdW single point on a slab in our DFT code, with a search for lower electronic states, 2 runs (96 to 106 atoms): 127 to 133 s each on 16 vCPUs (AMD EPYC, Intel Xeon).", "RPBE single point on a slab in our DFT code, with a search for lower electronic states, 2 runs (96 to 106 atoms): 84 to 103 s each on 16 vCPUs (AMD EPYC, Intel Xeon).", "searches for saddles and their ends with a learned potential, and not DFT (106 atoms): 19 s on one shared H100.", "rev-vdW-DF2 force constants of an adsorbate by finite differences in our DFT code, 2 runs (106 atoms): 1,204 to 1,463 s each on 16 vCPUs (AMD EPYC, Intel Xeon)."]}